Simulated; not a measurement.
{"formula": "Ba2InBiO", "space_group": "P2_1/m", "property": "orbital make-up of the electronic states", "method": {"name": "r²SCAN+rVV10, with Löwdin's projections of the states", "program": "our DFT code", "known_error": "In our tests on 61 crystals, our DFT code and VASP agreed within 0.05 eV on a centre and 1 point on a share nine times in ten, but another choice of orbitals often changes a share by 10 to 60% of itself, and typically moves a centre by 0.1 eV, or by 0.3 for an early metal's d and 0.7 for a metal's p."}, "notes": ["Our DFT code projects the states on free atoms' orbitals, made orthogonal by Löwdin's method, and our own script averages over energy, so counts and shares are approximate.", "A shell's centre is the mean energy of the middle 80% of its filled states, over all its element's atoms, and its marks are the means around their 10% and 90% points. Its count includes its share of the bonds, so a formally empty shell has one too.", "What a shell has below the lowest energy that is counted, as in the 2s bands of N, O and F, is left out, so its count can be short.", "Energies are from the valence-band top, and states are counted down to −12 eV, or −17 for Ba 5p, In 5s and Bi 6s. A shell may have gaps between its marks, so its centre is a mean and needn't be a level. Weight in a distant band can pull a mark far out, and the centre too.", "The shares of the highest filled and the lowest empty state are means over any states that are degenerate with them. Those within 0.3 eV can differ, since a flatter band nearby can outweigh that state.", "The rest of the states lies in shells that aren't named, such as most elements' outer s, or in no orbital, as between the atoms. Most metals' empty p shells aren't projected on, so their neighbours' counts and shares take in part of that weight.", "The empty d shell of Ba is projected on for the shares, and not for the counts.", "The d shell of Ba is wide enough to take in part of the neighbours' states, so its weight in the filled states can be too high.", "These states are calculated without spin–orbit coupling, which would split Ba 5p, Bi 6p and In 5p.", "The remaining notes are on the crystal's structure and ground state.", "Without spin–orbit coupling, the gap in r²SCAN+rVV10 of a compound of Pb, Bi or Po can be far wider than the real one, as it is in PbTe and Bi₂Te₃."], "values": {"filled_shells": {"Ba 5p": {"electrons_per_atom": 5.9, "centre_eV": -13.74, "lower_mark_eV": -14.0, "upper_mark_eV": -13.1}, "In 5s": {"electrons_per_atom": 1.4, "centre_eV": -4.86, "lower_mark_eV": -6.9, "upper_mark_eV": -1.1}, "In 5p": {"electrons_per_atom": 1.7, "centre_eV": -2.27, "lower_mark_eV": -6.6, "upper_mark_eV": -0.8}, "Bi 6s": {"electrons_per_atom": 1.7, "centre_eV": -10.5, "lower_mark_eV": -11.1, "upper_mark_eV": -9.0}, "Bi 6p": {"electrons_per_atom": 4.2, "centre_eV": -1.82, "lower_mark_eV": -3.9, "upper_mark_eV": -0.9}, "O 2p": {"electrons_per_atom": 5.1, "centre_eV": -3.63, "lower_mark_eV": -5.1, "upper_mark_eV": -2.7}}, "shares_within_0.3_eV_of_the_valence_band_top_percent": {"Bi 6p": 43, "Ba 5d": 17, "In 5p": 15, "In 5s": 12, "O 2p": 5, "Bi 6s": 1, "the rest": 7}, "shares_within_0.3_eV_of_the_conduction_band_bottom_percent": {"Ba 5d": 46, "In 5p": 23, "Bi 6p": 9, "In 5s": 4, "Bi 6s": 4, "O 2p": 3, "the rest": 11}, "shares_of_the_highest_filled_state_percent": {"Bi 6p": 47, "In 5s": 16, "In 5p": 12, "Ba 5d": 10, "O 2p": 7, "the rest": 7}, "shares_of_the_lowest_empty_state_percent": {"Ba 5d": 42, "In 5p": 27, "Bi 6s": 7, "Bi 6p": 5, "In 5s": 4, "O 2p": 2, "the rest": 14}}, "structure": {"cell": {"a": 7.121, "b": 4.628, "c": 10.304, "beta": 104.8}, "sites": [["Ba", "2e", 0.1783, 0.25, 0.3962], ["Ba", "2e", 0.7046, 0.25, 0.9092], ["In", "2e", 0.6467, 0.25, 0.3309], ["Bi", "2e", 0.1771, 0.25, 0.7964], ["O", "2e", 0.3469, 0.25, 0.2157]], "relaxed_in": "r²SCAN+rVV10", "starting_structure": "a calculated one from the Alexandria database"}, "ground_state": {"method": "r²SCAN+rVV10", "program": "our DFT code", "energy_above_hull_meV_per_atom": 51, "magnetic_order": "none"}, "notes_on_the_results": {"notes": ["The highest energy at which Ba 5p holds most of the states is −13.03 eV, and the next band begins 2.20 eV above that."]}, "run_times": {"this_property": ["Our DFT code, r²SCAN+rVV10 single point with density of states, 2 runs (10 atoms, 105 k-points, 576-point k-mesh for the density of states): 39 to 40 s each on 16 vCPUs (AMD EPYC).", "Of these, the runs added for the analysis of the shells (methods run: r²SCAN+rVV10) used 10 vCPU-minutes.", "Of these, the runs added for the analysis of the band edges (methods run: r²SCAN+rVV10) used 11 vCPU-minutes.", "A calculation may also rest on runs that weren't added for it."]}}